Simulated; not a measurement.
{"formula": "La4Cu3Sb8", "space_group": "I-42m", "property": "Mössbauer parameters", "of": {"nucleus": "121Sb"}, "method": {"name": "r²SCAN+rVV10", "program": "dft", "known_error": "In our tests its isomer shifts missed 16 measured ones by 0.5 mm/s on average, and its quadrupole couplings missed 83 measured ones of various elements, three of them Sb's, by 10% in the median."}, "notes": ["The parameters are for atoms at rest. Velocities are for the γ ray of 37.13 keV. The coupling is eQVzz, for the ground level's tabulated quadrupole moment Q of −543 mb (Stone, IAEA, INDC(NDS)-0833, 2021). A site's number counts its element's sites in the structure's order.", "The isomer shift is against InSb, from the density at the nucleus by a straight line that is fitted to the measured shifts of 16 sites. In our tests that line put InSb itself at +0.47 mm/s, and not at zero. How well it ranks similar crystals hasn't been tested.", "Spin–orbit coupling is left out, which can move the gradients at and beside Sb. In our tests it moved some heavy elements' by next to nothing, and Bi's in Bi₂Se₃ by over half."], "values": {"sites": {"Sb1": {"isomer_shift_mm_per_s": -1.21, "quadrupole_coupling_mm_per_s": 17.84, "Vzz_1e21_V_per_m2": -40.7, "asymmetry": 0, "Vzz_axis": "along c"}, "Sb2": {"isomer_shift_mm_per_s": -1.17, "quadrupole_coupling_mm_per_s": 18.06, "Vzz_1e21_V_per_m2": -41.2, "asymmetry": 0.03, "Vzz_axis": "along c"}, "Sb3": {"isomer_shift_mm_per_s": 1.05, "quadrupole_coupling_mm_per_s": -4.51, "Vzz_1e21_V_per_m2": 10.3, "asymmetry": 0.48, "Vzz_axis": "along c"}}, "mean_isomer_shift_mm_per_s": -0.07}, "structure": {"cell": {"a": 6.253, "c": 20.037}, "sites": [["La", "8i", 0.2491, 0.2491, 0.1205], ["Cu", "2a", 0, 0, 0], ["Cu", "4c", 0, 0.5, 0], ["Sb", "4d", 0, 0.5, 0.25], ["Sb", "4e", 0, 0, 0.2499], ["Sb", "8i", 0.2469, 0.2469, 0.4318]], "relaxed_in": "r²SCAN+rVV10", "starting_structure": "a calculated one from the Materials Project"}, "ground_state": {"method": "r²SCAN+rVV10", "program": "dft", "energy_above_hull_meV_per_atom": 0, "magnetic_order": "none"}, "notes_on_the_results": {"notes": ["By Löwdin's projections, Sb1's valence shell holds 1.67 s and 3.38 p electrons, of which the p orbital along the axis of Vzz holds 1.39 electrons, and the two across it 1.00 each on average; Sb2's valence shell holds 1.67 s and 3.38 p electrons, of which the p orbital along the axis of Vzz holds 1.39 electrons, and the two across it 1.00 each on average; Sb3's valence shell holds 1.58 s and 3.84 p electrons, of which the p orbital along the axis of Vzz holds 1.24 electrons, and the two across it 1.30 each on average. These counts move charge from anions to cations, so they compare only between sites with like neighbours, and to about 0.03 electron. In our tests such counts followed large changes of a gradient, but not always those of about 10%. In a few test crystals an s electron was worth about −19 mm/s of shift, and a p electron +1."]}, "run_times": {"this_property": ["r²SCAN+rVV10 single point with electric field gradients, 2 runs (15 atoms): 21 s (243 k-points) and 38 s (512 k-points) on 16 vCPUs (AMD EPYC).", "r²SCAN+rVV10 single point (15 atoms, 243 k-points): 38 s on 16 vCPUs (AMD EPYC).", "Together these used 26 vCPU-minutes."]}}